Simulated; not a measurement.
{"formula": "MnGeAsO", "space_group": "P4/nmm", "property": "plasma frequency and Fermi velocity", "method": {"name": "r²SCAN+rVV10", "program": "The DFT code and BoltzTraP2 26.3.1", "known_error": "In our tests on 28 metals, its plasma frequencies missed the measured ones by 13% in the median and were mostly too high, most of all in the magnets Fe and FeSn, at 1.7 and 2.6 times the measured."}, "notes": ["BoltzTraP2 interpolated the bands from 385 irreducible k-points. The sums over the Fermi surface are at 300 K, without spin–orbit coupling. The plasma frequency is Drude's, unscreened. All electrons are taken to have one mean free path λ, which isn't calculated. Correlations that make electrons heavier are left out.", "These are the figures of the magnetic order that is given, and can change much with that order.", "The remaining notes are on the crystal's structure and ground state.", "r²SCAN+rVV10 can give a metal moments that are too large, or that the real one lacks, and can choose the wrong order."], "caution": "The crystal's structure or ground state is in some doubt; see the notes after the results.", "values": {"plasma_frequency_eV": 2.89, "rms_fermi_velocity_1e5_m_per_s": 3.78, "resistivity_times_mean_free_path_1e-16_ohm_m2": 22.8, "lowest_plasma_frequency_eV": 0.7, "highest_plasma_frequency_eV": 3.51, "resistivity_times_mean_free_path_along_best_axis_1e-16_ohm_m2": 15.6, "resistivity_times_mean_free_path_along_worst_axis_1e-16_ohm_m2": 346}, "structure": {"origin_choice": 2, "cell": {"a": 3.622, "c": 10.066}, "sites": [["Mn", "2a", 0.75, 0.25, 0], ["Ge", "2c", 0.25, 0.25, 0.3981], ["As", "2c", 0.25, 0.25, 0.8354], ["O", "2b", 0.75, 0.25, 0.5]], "relaxed_in": "r²SCAN+rVV10", "starting_structure": "a calculated one from the Open Quantum Materials Database"}, "ground_state": {"method": "r²SCAN+rVV10", "program": "dft", "energy_above_hull_meV_per_atom": 471, "magnetic_order": "antiferromagnetic"}, "notes_on_the_results": {"notes": ["The plasma frequency is 3.51 eV in the ab plane and 0.70 along c, with a root mean square of 2.89. On their own k-mesh, these sums have 0.37 states per eV and atom at the Fermi level.", "The resistivity times λ is 15.6 × 10⁻¹⁶ Ω m² in the ab plane and 346 along c, with a harmonic mean of 22.8.", "The remaining notes are on the crystal's structure and ground state.", "The crystal's relaxation moved far from the starting structure.", "Another structure of this formula, one from OQMD in space group P4/nmm too but with its atoms arranged differently, lies 130 meV per atom below the crystal."]}, "run_times": {"this_property": ["r²SCAN+rVV10 single point with band energies, 5 runs (8 atoms, 726 k-points, spin-polarised): from 17 s (bands at 72 k-points) to 34 s (bands at 320 k-points) on 16 vCPUs (AMD EPYC), summing to 2.2 min.", "BoltzTraP2, band interpolation and Boltzmann transport, 3 runs (8 atoms, 8 bands): from 3 s (72 irreducible k-points) to 7 s (385 irreducible k-points) on 4 vCPUs (AMD EPYC), summing to 14 s.", "Together these used 36 vCPU-minutes."]}}